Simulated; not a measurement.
{"formula": "Ca3GaAs3", "space_group": "Pnma", "property": "band gap under pressure", "method": {"name": "r²SCAN, from cells of slightly less and more volume with the shape and atoms relaxed, at 0 K", "program": "dft", "known_error": "In our tests of r²SCAN on nine mostly stiff crystals without moments, the gap's dE/d ln V was on average 1.0 eV from the measured one and its dE/dP 7 meV per GPa, though a soft crystal's error per GPa can be many times that."}, "caution": "Some of these results are doubtful; see the notes after them.", "values": {"gap_slope_with_pressure_meV_per_GPa": null, "gap_slope_with_log_volume_eV": null, "least_direct_gap_slope_with_log_volume_eV": null, "hydrostatic_bulk_modulus_GPa": 49.2}, "structure": {"cell": {"a": 12.216, "b": 4.192, "c": 13.42}, "sites": [["Ca", "4c", 0.0647, 0.25, 0.1084], ["Ca", "4c", 0.2733, 0.25, 0.2847], ["Ca", "4c", 0.3526, 0.25, 0.9991], ["Ga", "4c", 0.0625, 0.25, 0.7025], ["As", "4c", 0.0421, 0.25, 0.3506], ["As", "4c", 0.1057, 0.25, 0.8864], ["As", "4c", 0.2483, 0.25, 0.6225]], "relaxed_in": "r²SCAN", "starting_structure": "a calculated one from the Materials Project"}, "ground_state": {"method": "r²SCAN", "program": "dft", "energy_above_hull_meV_per_atom": 0, "band_gap_eV": 0.74, "magnetic_order": "none"}, "notes_on_the_results": {"notes": ["With 2% less and more volume (steps of 0.02 in ln V), and the shape and atoms relaxed, the pressure changes by +1.03 and −0.94 GPa, which is a bulk modulus of 49.2 GPa. Each 1% of volume changes a by 0.37%, b by 0.24% and c by 0.39%.", "The r²SCAN gap changes by −15 meV when squeezed and by −8 meV when stretched. Those make no single slope. The squeezed side alone gives a dE/d ln V of 0.73 eV and the stretched side −0.42, and neither counts as a result.", "The least direct gap changes by −15 meV when squeezed and by −8 meV when stretched. Those make no single slope. The squeezed side alone gives a dE/d ln V of 0.73 eV and the stretched side −0.42, and neither counts as a result.", "The remaining notes are on the crystal's structure and ground state.", "At its size, the gap in r²SCAN is typically 20 to 40% too narrow, by our tests, and can be under half the real one."]}, "run_times": {"this_property": ["r²SCAN relaxation in a fixed cell, 6 runs (28 atoms, 81 k-points): from 25 s (1 step) to 67 s (5 steps) on 16 vCPUs (AMD EPYC), summing to 4.6 min.", "r²SCAN single point with band energies, 3 runs (28 atoms, 40 k-points, bands at 14 k-points): 21 to 22 s each on 16 vCPUs (AMD EPYC), summing to 64 s.", "Together these used 91 vCPU-minutes."]}}